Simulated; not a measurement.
{"formula": "Ba4O3", "space_group": "P-43m", "property": "large polarons", "method": {"name": "r²SCAN+rVV10, by Fröhlich's model and Feynman's solution of it, from the band masses, the Born charges and the vibrations at Γ, with the response to a field in r²SCAN", "program": "dft", "known_error": "In our tests on six simple semiconductors and halides, the electrons' coupling lay within 20% of the value that follows from measurements in five (listed by Devreese, arXiv:cond-mat/0004497) and was half of it in CuCl (whose measured phonon we took from memory), and holes, edges of d or f bands and compounds of Pb, Bi or Po weren't tested."}, "notes": ["Masses are in electron masses, at the polar phonons' energy from each band edge, and α is the Fröhlich coupling. The model leaves out short-range forces, which can trap a carrier whatever its α."], "caution": "Some of these results are doubtful; see the notes after them.", "values": {"electron_frohlich_coupling": 0.177, "electron_polaron_binding_meV": 6.2, "electron_polaron_mass_m_e": 0.36, "hole_frohlich_coupling": 0.173, "hole_polaron_binding_meV": 6.1, "hole_polaron_mass_m_e": 0.54, "mean_longitudinal_polar_phonon_meV": 35}, "structure": {"cell": {"a": 6.029}, "sites": [["Ba", "4e", 0.2673, 0.2673, 0.2673], ["O", "3c", 0, 0.5, 0.5]], "relaxed_in": "r²SCAN+rVV10", "starting_structure": "a calculated one from the Alexandria database"}, "ground_state": {"method": "r²SCAN+rVV10", "program": "dft", "energy_above_hull_meV_per_atom": 123, "magnetic_order": "none"}, "notes_on_the_results": {"notes": ["ε∞ is 17.45 and ε₀ is 21.6, and 1/ε∞ − 1/ε₀, as a mean over directions, is 0.0111. The longitudinal polar modes that screen most lie between 32 and 44 meV.", "Electrons, at X: the conductivity mass is 0.34, and α uses ⟨√m⟩² = 0.64. Summed over the polar modes, α is 0.18, and with a mean phonon of 35 meV the length √(ħ/2mω) is 13.0 Å. The polaron is bound by 6.2 meV, and its mass is 0.36. With the band's anisotropy, the coupling is taken to add to the polaron's mass as α = 0.31 would in a round band. By direction and band, the masses run from about 0.11 to 3.1 or more, so one mass stands for them only roughly.", "Holes, at M: the conductivity mass is 0.52, and α uses ⟨√m⟩² = 0.62. Summed over the polar modes, α is 0.17, and with a mean phonon of 35 meV the length √(ħ/2mω) is 13.3 Å. The polaron is bound by 6.1 meV, and its mass is 0.54. With the band's anisotropy, the coupling is taken to add to the polaron's mass as α = 0.21 would in a round band. By direction and band, the masses run from about 0.24 to 1.2 or more, so one mass stands for them only roughly.", "With so narrow a calculated gap, ε∞ and a light band's mass can be far off, and the polarons' values with them.", "The remaining notes are on the crystal's structure and ground state.", "Another structure of this formula, one from Alexandria in space group R-3m, lies 79 meV per atom below the crystal.", "In r²SCAN+rVV10, a gap as narrow as this crystal's is often half the real one, or less."]}, "run_times": {"this_property": ["r²SCAN+rVV10 finite-difference Γ-point phonons with their ground state (7 atoms, 256 k-points): 28 s on 16 vCPUs (AMD EPYC).", "r²SCAN DFPT permittivity and Born charges with their ground state (7 atoms, 256 k-points, 11×11×11 k-mesh for the density and further k-points of its own for the field's response): 38 s on 16 vCPUs (AMD EPYC).", "r²SCAN+rVV10 single point with band energies, 2 runs (7 atoms, 5×5×5 k-mesh): 16 s (bands at 56 k-points) and 16 s (bands at 49 k-points) on 4 vCPUs (AMD EPYC).", "Together these used 20 vCPU-minutes."]}}